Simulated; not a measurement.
{"formula": "MgFeCrO4", "space_group": "P4_122", "property": "band gap and magnetic moments under pressure", "method": {"name": "r²SCAN+U (U = 2.5 eV on Fe and 1 eV on Cr), from cells of slightly less and more volume with the shape and atoms relaxed, at 0 K", "program": "dft", "known_error": "In our tests of r²SCAN on nine mostly stiff crystals without moments, the gap's dE/d ln V was on average 1.0 eV from the measured one and its dE/dP 7 meV per GPa, though a soft crystal's error per GPa can be many times that, and those tests say nothing of a magnet's slopes."}, "notes": ["The remaining notes are on the crystal's structure and ground state.", "In our tests on oxides, the gap in r²SCAN with a U missed measured ones by 0.5 eV on average, and was about as often too wide as too narrow.", "r²SCAN+U can choose the wrong magnetic order, or give one to a crystal that really has none."], "caution": "Some of these results are doubtful; see the notes after them.", "structure": {"cell": {"a": 5.893, "c": 8.322}, "sites": [["Mg", "4a", 0, 0.2479, 0], ["Fe", "4c", 0.2516, 0.2516, 0.375], ["Cr", "4b", 0.5, 0.2476, 0], ["O", "8d", 0.016, 0.2595, 0.7516], ["O", "8d", 0.2587, 0.4862, 0.9881]], "relaxed_in": "r²SCAN+U (U = 2.5 eV on Fe and 1 eV on Cr)", "starting_structure": "a calculated one from the Open Quantum Materials Database"}, "values": {"gap_slope_with_pressure_meV_per_GPa": -2.2, "gap_slope_with_log_volume_eV": 0.43, "least_direct_gap_slope_with_log_volume_eV": -0.04, "log_moment_slope_with_log_volume": 0.19, "hydrostatic_bulk_modulus_GPa": 192}, "ground_state": {"method": "r²SCAN+U", "program": "dft", "energy_above_hull_meV_per_atom": 0, "band_gap_eV": 2.01, "magnetic_order": "ferrimagnetic"}, "notes_on_the_results": {"notes": ["With 2% less and more volume (steps of 0.02 in ln V), and the shape and atoms relaxed, in the same magnetic order, the pressure changes by +4.01 and −3.69 GPa, which is a bulk modulus of 192 GPa. Each 1% of volume changes a by 0.33% and c by 0.33%.", "The r²SCAN+U gap changes by −10 meV when squeezed and by +7 meV when stretched, so dE/d ln V is 0.43 eV and dE/dP is −2.2 meV per GPa.", "The least direct gap changes by 0 meV when squeezed and by −2 meV when stretched, so its dE/d ln V is −0.04 eV and its dE/dP is 0.2 meV per GPa. The two sides differ, so that slope is rough.", "The integral of the spin density's size, which is 1.09 μB per atom, changes by −0.38% when squeezed and by +0.37% when stretched, so d ln m/d ln V is 0.19. The net moment doesn't change.", "A slope of under 1 eV in the volume is within the method's error, so even its sign is unsure."]}, "run_times": {"this_property": ["r²SCAN+U relaxation in a fixed cell, 5 runs (28 atoms, 150 k-points, spin-polarised): from 36 s to 98 s (both of those: 4 steps) on 16 vCPUs, summing to 5.8 min.", "r²SCAN+U single point with band energies, 3 runs (28 atoms, 150 k-points, bands at 16 k-points, spin-polarised): 19 to 53 s each on 16 vCPUs, summing to 1.8 min.", "Together these used 2.0 vCPU-hours."]}}